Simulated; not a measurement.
{"formula": "CeMnSe3", "space_group": "P2_1/m", "property": "band gap", "method": {"name": "HSE06, without phonons or spin–orbit coupling", "program": "dft", "known_error": "In our tests HSE06 left no gap in two magnets that are measured to have one of about 1 eV or more."}, "notes": ["The calculation keeps the crystal's symmetry, so it could miss a gap that needs orbitals or charges to order, or atoms to pair.", "The remaining notes are on the crystal's structure and ground state.", "r²SCAN leaves the 4f electron of trivalent Ce at the Fermi level, which can make an insulator a metal. A partly filled 4f shell has several states in r²SCAN, and a calculation can end in one that is up to 0.1 eV per atom above the lowest.", "Without a U, r²SCAN can turn an insulating sulfide or selenide with moments into a metal, as r²SCAN did GaV₄S₈ in our tests, though most such metals had no gap in HSE06 either.", "r²SCAN can give a metal moments that are too large, or that the real one lacks, and can choose the wrong order."], "caution": "Some of these results are doubtful; see the notes after them.", "structure": {"cell": {"a": 7.432, "b": 4.003, "c": 8.08, "beta": 95.63}, "sites": [["Ce", "2e", 0.1298, 0.25, 0.2815], ["Mn", "2e", 0.6476, 0.25, 0.1577], ["Se", "2e", 0.1197, 0.25, 0.8904], ["Se", "2e", 0.5925, 0.25, 0.8314], ["Se", "2e", 0.7882, 0.25, 0.4609]], "relaxed_in": "r²SCAN", "starting_structure": "a calculated one from the Alexandria database"}, "values": {"band_gap_eV": 0.0}, "ground_state": {"method": "r²SCAN", "program": "dft", "energy_above_hull_meV_per_atom": 58, "band_gap_eV": 0.0, "magnetic_order": "ferromagnetic"}, "notes_on_the_results": {"notes": ["It isn't counted as a half-metal in HSE06: the minority spin has a gap of 1.32 eV, but the Fermi level lies at or beyond its lower edge.", "HSE06's state is the lower of two that were found with the d or f orbitals filled differently, by 2 meV per atom.", "The remaining notes are on the crystal's structure and ground state.", "Another structure of this formula, one built by analogy with a form of PdUSe₃, in space group Pnma, lies 37 meV per atom below the crystal."]}, "run_times": {"this_property": ["HSE06 single point with band energies, 2 runs (10 atoms, 72 k-points, bands at 10 k-points, spin-polarised): 41 to 49 min each on 16 vCPUs (Intel Xeon).", "PBEsol+U single point, 2 runs (10 atoms, 12 k-points, spin-polarised): 18 to 24 s each on 4 vCPUs (Intel Xeon).", "PBEsol+U search for the lowest filling of the orbitals (10 atoms, 12 k-points, spin-polarised, light settings): 4.0 min on 4 vCPUs (Intel Xeon).", "Together these used 24 vCPU-hours."]}}